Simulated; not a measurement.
{"title": "Electromigration barriers: the Al vacancy on AuAl2(100)", "crystal": {"formula": "AuAl2", "structure": "fluorite", "space group": "Fm-3m (225)", "r²SCAN conventional cell's edges in Å, and its angles": [6.012, 6.012, 6.012, 90.0, 90.0, 90.0]}, "face": "An ideal cut, bare and relaxed, with no search for a reconstruction or segregation. It has Au outermost. Of this plane's 2 ideal cuts it's the lowest in r²SCAN, at the exact composition. Those cuts are all between whole layers. A face with only part of its top layer wasn't among them, and can be lower.", "method": "Plane-wave PAW DFT, in a periodic slab of 80 atoms, 8.8 Å thick, with its lowest layers held, about 15 Å of vacuum and a dipole correction, at the perfect crystal's lattice at 0 K, with no spin–orbit coupling or zero-point energy. The learned potential PET-MAD proposed the starting structures, and gives none of the values. Structures and vibrations are r²SCAN's, without spin, with 0.25 eV of Gaussian smearing and k-points about 0.26 Å⁻¹ apart. Energies are single points on an interpolated mesh that is twice as fine, extrapolated from 0.15 eV of smearing to none, each with a search for lower electronic and magnetic states at 0.26 Å⁻¹. PBEsol and RPBE take those structures, scaled to their own volumes of the crystal. The smooth cutoff's middle is 420 eV in r²SCAN and 360 eV in the others. The vibrations of form 3, form 2 and the saddle of hop 2 were run separately, in 9 minutes on an H100, and aren't among its listed runs.", "lab_check": "This method missed its lab check. The main method differed from 11 measured barriers of a metal's own adatom, on faces of Al, Cu, Ir, Rh and W, by 22% on average (9 too high), and gave no value for 1 more. Our limit for passing is 20%. Vacancies, formation energies and compounds' faces are unchecked.", "our_tests": "In r²SCAN, on pure metals, larger slabs moved 47 defects' easiest barriers on average by 5% of their mean size (0.29 eV at most, and 8 by over 10%), their formation energies by 10% (0.22 eV, and 22), and 39 activation energies by 4% (0.28 eV, and 7). Denser k-points moved barriers and activation energies by under 1% on average, and δD's prefactor by up to twofold. Compounds' faces weren't tested so. A search can miss a lower form or route. ", "about": "As this defect travels it carries 1 Al atom the other way. A migration barrier is the highest saddle of the lowest route found on which the defect advances without end, over the lowest form that has the same atoms, which needn't lie on that route. How much it carries depends on its number too, so the activation energy adds its formation energy, with atoms taken from or given to the bulk. That is an effective energy at 300 °C, with the chemical potentials that the bulk's single defects set at the exact composition. δD is its number per area in equilibrium, with its vibrations' entropy, times its diffusion coefficient and an atom's volume, on a terrace with no steps or thermal expansion. Neither δD nor the activation energy is given where it forms for under 0.15 eV in this slab, since a face with so cheap a defect wouldn't stay as it was cut. Rates are from classical harmonic transition-state theory, with the forms in equilibrium with each other, and are poor for barriers under about 0.15 eV. All methods use r²SCAN's vibrations of all the free atoms, in which any mode under 0.5 THz counts as that, but for a saddle's unstable one. Diffusion is that of a walk on the listed hops. A hop with no prefactor of its own takes that of r²SCAN's limiting one, and a form with no vibrations of its own takes the entropy of r²SCAN's lowest. The walk's count of parallel paths can be threefold off. The temperatures stand for a working chip, an accelerated test and the hottest step in making its wiring, at zero pressure. The current's force isn't calculated here. Lengths are in Å, volumes in Å³, charges in e and moments in μB. Bader charges are rough, and are left out where the program found their basins unstable. In r²SCAN the Al vacancy on (100) rests at 0 K as 2 × Al vacancy and Al adatom, which is 0.30 eV lower, and its barrier counts from there.", "search": {"about": "The potential tried hops of near atoms of either element into an empty site, and of two in a chain where one alone fell back. The defect had to stay within about 5 Å across, with at most three further misplaced atoms or empty sites, and no deeper than 1.6 Å. That width left out its displaced neighbours. A second search, from another seed, went on from the first. It sought no saddle over 7 eV. r²SCAN screened the likely hops by single points, and refined the lowest routes by climbing-image elastic bands.", "on the potential": {"forms": 17, "elastic bands": 50}, "in r²SCAN": {"single points": 24, "relaxations": 8, "elastic bands": 6}}, "supercell": [[8.5024, -8.5024, 0.0], [8.5024, 8.5024, 0.0], [0.0, 0.0, 24.0]], "top layers of the clean face, in r²SCAN": {"Al": {"mean Bader charge": 1.89}, "Au": {"mean Bader charge": -1.9}}, "forms, with energies over each method's lowest": [{"form": 1, "energy, eV": {"r²SCAN": 0.0, "PBEsol": 0.0, "RPBE": 0.0}, "in r²SCAN": {"parts": [{"part": "Al vacancy", "site's depth under the top": 1.3, "neighbours": {"Au": "2 at 1.79, 2 at 2.68", "Al": "1 at 2.59, 3 at 3.00, 2 at 3.03"}, "neighbours in the perfect cell": {"Au": "2 at 2.51, 2 at 2.61", "Al": "5 at 3.01"}, "neighbours' mean Bader charges": {"Au": -2.42, "Al": 1.83}}, {"part": "Al vacancy", "site's depth under the top": 1.3, "neighbours": {"Au": "2 at 1.79, 2 at 2.68", "Al": "1 at 2.58, 3 at 3.00, 2 at 3.03"}, "neighbours in the perfect cell": {"Au": "2 at 2.51, 2 at 2.61", "Al": "5 at 3.01"}, "neighbours' mean Bader charges": {"Au": -2.42, "Al": 1.83}}, {"part": "Al adatom", "height over the top": 0.14, "straight beneath": "Au, 3.1 down", "neighbours": {"Au": "4 at 2.62, 1 at 3.12", "Al": "2 at 2.70"}, "Bader charge": 1.52}], "the parts' distances from each other": [4.25, 2.59, 2.58], "other atoms far off any site, with that distance": [["Au", 0.72], ["Au", 0.72], ["Au", 0.71], ["Au", 0.71]], "structure": {"elements, in order": "Al16Au16Al31Au16", "positions": [[2.1256, 0.0, 8.003], [8.5024, -6.3768, 8.003], [6.3768, -4.2512, 8.003], [4.2512, -2.1256, 8.003], [6.3768, 0.0, 8.003], [4.2512, 2.1256, 8.003], [6.3768, 4.2512, 8.003], [12.7536, -2.1256, 8.003], [10.628, -4.2512, 8.003], [8.5024, -2.1256, 8.003], [10.628, 0.0, 8.003], [8.5024, 2.1256, 8.003], [10.628, 4.2512, 8.003], [8.5024, 6.3768, 8.003], [14.8792, 0.0, 8.003], [12.7536, 2.1256, 8.003], [2.1256, 2.1256, 6.5], [0.0, 0.0, 9.5061], [6.3768, -2.1256, 6.5], [4.2512, -4.2512, 9.5061], [6.3768, 2.1256, 6.5], [4.2512, 0.0, 9.5061], [6.3768, 6.3768, 6.5], [4.2512, 4.2512, 9.5061], [10.628, -2.1256, 6.5], [8.5024, -4.2512, 9.5061], [10.628, 2.1256, 6.5], [8.5024, 0.0, 9.5061], [2.1256, -2.1256, 6.5], [8.5024, 4.2512, 9.5061], [6.3768, -6.3768, 6.5], [12.7536, 0.0, 9.5061], [8.4949, -6.3767, 10.9659], [2.1257, -0.0386, 11.0207], [8.5263, -6.3752, 13.8124], [4.2583, -2.117, 11.0126], [6.3754, -4.2522, 11.0285], [6.6627, -4.2053, 14.0941], [4.2546, -2.1529, 13.9533], [4.2609, 2.1259, 10.9659], [6.3786, 0.0027, 11.0285], [6.0958, -0.0448, 14.096], [4.2305, 2.1261, 13.8123], [12.7607, -2.1339, 11.0125], [6.3787, 4.2495, 11.0285], [6.0959, 4.2969, 14.0952], [12.7575, -2.0966, 13.9526], [8.4952, -2.1336, 11.0124], [10.6282, -4.212, 11.0205], [10.6296, -6.3755, 15.4987], [8.4982, -2.0927, 13.9527], [8.4906, 2.1258, 11.0101], [10.6281, 0.0401, 10.9919], [10.6296, 0.0009, 14.0967], [8.4966, 2.1266, 13.9761], [8.4952, 6.3852, 11.0123], [10.6281, 4.2117, 10.9919], [10.6299, 4.2513, 14.0971], [8.4985, 6.3471, 13.9528], [12.7676, 2.1258, 11.01], [14.8777, 0.0023, 11.0284], [15.165, -0.0434, 14.0936], [12.7626, 2.1264, 13.9759], [2.1269, 2.126, 12.3824], [0.6358, 0.0267, 15.0172], [6.3765, -2.1246, 12.4845], [4.4051, -4.2661, 15.2728], [6.38, 2.1259, 12.526], [3.6218, 0.0282, 15.0229], [6.3768, 6.3772, 12.4842], [3.6225, 4.2247, 15.0225], [10.6276, -2.0605, 12.4858], [9.1387, -4.2748, 15.016], [10.6295, 2.1259, 12.5122], [8.3535, 0.0182, 15.2753], [2.1254, -2.1902, 12.4858], [8.3533, 4.2354, 15.2745], [6.3767, -6.3759, 12.5253], [12.9071, 0.0164, 15.2723]]}}}, {"form": 2, "energy, eV": {"r²SCAN": 0.3, "PBEsol": 0.17, "RPBE": 0.33}, "in r²SCAN": {"parts": [{"part": "Al vacancy", "site's depth under the top": 1.3}, {"part": "Al vacancy", "site's depth under the top": 1.3}, {"part": "Al adatom", "height over the top": 0.23, "straight beneath": "Au, 3.2 down", "neighbours": {"Au": "1 at 2.61, 1 at 2.62, 1 at 2.66, 1 at 2.74, 1 at 3.18", "Al": "1 at 2.70, 1 at 2.72"}}], "the parts' distances from each other": [3.01, 2.66, 2.67], "other atoms far off any site, with that distance": [["Au", 1.12], ["Au", 0.96], ["Au", 0.77]], "its vibrations' entropy over form 1's, in k": 1.1, "its share of these defects at 300 °C": 0.03}}, {"form": 3, "energy, eV": {"r²SCAN": 0.3, "PBEsol": 0.13, "RPBE": 0.34}, "in r²SCAN": {"parts": [{"part": "Al vacancy", "site's depth under the top": 1.3}], "other atoms far off any site, with that distance": [["Au", 1.33], ["Au", 1.33]], "its vibrations' entropy over form 1's, in k": -2.4}}, {"form": 4, "energy, eV": {"r²SCAN": 0.31, "PBEsol": 0.2}, "in r²SCAN": {"parts": [{"part": "Au vacancy", "site's depth under the top": 0.0}, {"part": "Au on Al's site", "site's depth under the top": 1.3}], "the parts' distances from each other, from an antisite's lattice site": [2.51], "other atoms far off any site, with that distance": [["Au", 1.06]]}}, {"form": 5, "energy, eV": {"r²SCAN": 0.54, "PBEsol": 0.63, "RPBE": 0.29}, "in r²SCAN": {"parts": [{"part": "Al vacancy", "site's depth under the top": 1.3}]}}], "hops, with energies likewise": [{"hop": 1, "from form": 2, "to form": 2, "moves": ["Au goes 0.66 Å, from Au's site to off the sites", "Au goes 0.66 Å, from off the sites to Au's site"], "saddle, eV": {"r²SCAN": 0.3, "PBEsol": 0.21, "RPBE": 0.32}}, {"hop": 2, "from form": 4, "to form": 5, "moves": ["Au goes 1.42 Å, from off the sites to Au's site"], "saddle, eV": {"r²SCAN": 0.55, "PBEsol": 0.63, "RPBE": 0.32}, "r²SCAN Vineyard prefactor from form 1, THz": 0.12, "note": "To within 0.15 Å, its saddle is also that of this hop in another orientation, and they share its rate in the diffusion."}, {"hop": 3, "from form": 2, "to form": 4, "moves": ["Al goes 2.7 Å, from off the sites to Al's site", "Au goes 0.68 Å, from off the sites to Au's site"], "saddle, eV": {"r²SCAN": 0.74, "PBEsol": 0.63, "RPBE": 0.59}, "r²SCAN Vineyard prefactor from form 1, THz": 1.7, "note": "To within 0.15 Å, its saddle is also that of hop 4, and they share its rate in the diffusion."}, {"hop": 4, "from form": 4, "to form": 2, "moves": ["Al goes 2.71 Å, from Al's site to off the sites", "Au goes 1.43 Å, from Au's site to off the sites"], "saddle, eV": {"r²SCAN": 0.74, "PBEsol": 0.63, "RPBE": 0.59}, "r²SCAN Vineyard prefactor from form 1, THz": 1.7, "note": "To within 0.15 Å, its saddle is also that of hop 3, and they share its rate in the diffusion."}, {"hop": 5, "from form": 1, "to form": 4, "moves": ["Al goes 2.6 Å, from off the sites to Al's site"], "saddle, eV": {"r²SCAN": 0.77, "PBEsol": 0.71, "RPBE": 0.69}, "r²SCAN Vineyard prefactor from form 1, THz": 0.73}], "directions": {"in any direction": {"the hops in one period of r²SCAN's route, each in some orientation and sense": [4, 1, 4, 4, 1, 4, 2, 2], "limiting hop": {"r²SCAN": 4, "PBEsol": 3, "RPBE": 4}, "migration barrier, eV": {"r²SCAN": 0.74, "PBEsol": 0.63, "RPBE": 0.59, "spread": "0.15 eV, or 23% of their mean size"}, "form 1 isn't on this route, whose barrier from its own lowest form is, in eV": {"r²SCAN": 0.44, "PBEsol": 0.45, "RPBE": 0.31}, "each method's limiting saddle over the plain Al vacancy on (100), eV": {"r²SCAN": 0.44, "PBEsol": 0.5, "RPBE": 0.25}, "activation energy, with its formation, eV": {"r²SCAN": 1.02, "PBEsol": 1.0, "RPBE": 0.87, "spread": "0.15 eV, or 16% of their mean size"}, "rates": {"r²SCAN unstable mode, i THz": 2.6, "r²SCAN Vineyard prefactor from form 1, in the fixed cell, THz": 1.7, "prefactor in a method with another limiting hop or lowest form, from r²SCAN's vibrations of those, as used, THz": {"PBEsol": 1.7}, "log10 of the passages over one such saddle each way, per second, over the number of defects in the lowest form": {"100 °C": {"r²SCAN": 2.3, "PBEsol": 3.8, "RPBE": 4.3, "spread": 2.0}, "300 °C": {"r²SCAN": 5.8, "PBEsol": 6.7, "RPBE": 7.1, "spread": 1.3}, "400 °C": {"r²SCAN": 6.7, "PBEsol": 7.5, "RPBE": 7.8, "spread": 1.1}}}, "log10 of the defect's own diffusion coefficient at 300 °C, in cm²/s": {"r²SCAN": -9.6, "PBEsol": -9.3, "RPBE": -8.3}, "log10 of δD, in cm³/s": {"100 °C": {"r²SCAN": -23.2, "PBEsol": -23.9, "RPBE": -21.3, "spread": 2.6}, "300 °C": {"r²SCAN": -18.5, "PBEsol": -18.9, "RPBE": -17.2, "spread": 1.7}, "400 °C": {"r²SCAN": -17.2, "PBEsol": -17.5, "RPBE": -16.1, "spread": 1.4}}, "limiting saddle, in r²SCAN": {"moving atoms": [{"element": "Al", "off the straight line": 0.34, "neighbours": {"Au": "1 at 2.43, 1 at 2.51, 1 at 2.53, 1 at 2.85", "Al": "1 at 2.82"}, "Bader charge": 1.72}, {"element": "Au", "off the straight line": 0.06, "neighbours": {"Al": "3 at 2.49 to 2.51, 1 at 2.54"}, "Bader charge": -1.98}], "structure": {"elements, in order": "Al16Au16Al31Au16", "positions": [[2.1256, 0.0, 8.003], [8.5024, -6.3768, 8.003], [6.3768, -4.2512, 8.003], [4.2512, -2.1256, 8.003], [6.3768, 0.0, 8.003], [4.2512, 2.1256, 8.003], [6.3768, 4.2512, 8.003], [12.7536, -2.1256, 8.003], [10.628, -4.2512, 8.003], [8.5024, -2.1256, 8.003], [10.628, 0.0, 8.003], [8.5024, 2.1256, 8.003], [10.628, 4.2512, 8.003], [8.5024, 6.3768, 8.003], [14.8792, 0.0, 8.003], [12.7536, 2.1256, 8.003], [2.1256, 2.1256, 6.5], [0.0, 0.0, 9.5061], [6.3768, -2.1256, 6.5], [4.2512, -4.2512, 9.5061], [6.3768, 2.1256, 6.5], [4.2512, 0.0, 9.5061], [6.3768, 6.3768, 6.5], [4.2512, 4.2512, 9.5061], [10.628, -2.1256, 6.5], [8.5024, -4.2512, 9.5061], [10.628, 2.1256, 6.5], [8.5024, 0.0, 9.5061], [2.1256, -2.1256, 6.5], [8.5024, 4.2512, 9.5061], [6.3768, -6.3768, 6.5], [12.7536, 0.0, 9.5061], [8.53, -6.3804, 10.9872], [2.1273, -0.0016, 11.0526], [8.5344, -6.3179, 13.9718], [4.263, -2.1079, 11.0702], [6.363, -4.2229, 11.023], [6.378, -4.2358, 13.9898], [3.369, -1.8405, 14.5521], [4.2658, 2.1153, 11.0046], [6.3689, 0.0097, 11.0157], [6.3406, 0.0101, 14.0095], [4.2525, 2.1743, 13.9347], [12.7702, -2.1192, 11.0148], [6.3774, 4.2638, 11.0021], [6.3989, 4.2659, 14.0024], [12.7883, -2.1105, 13.9995], [8.5284, -2.1208, 11.0125], [10.6322, -4.2242, 11.0092], [10.6404, -4.2441, 14.0356], [8.5031, -2.086, 14.0111], [8.5339, 2.1192, 11.0086], [10.6354, -0.0035, 11.0155], [10.7553, -0.0001, 14.078], [8.5189, 2.1019, 13.9749], [8.4807, 6.3799, 10.9622], [10.6347, 4.2111, 10.9817], [10.6118, 4.2112, 13.9757], [8.5099, 6.3125, 13.9972], [12.7895, 2.1152, 11.0149], [14.8832, 0.0072, 11.0122], [15.3109, 0.0225, 14.0114], [12.8321, 2.2037, 14.0118], [2.1508, 2.1744, 12.482], [1.1982, -0.0278, 14.1912], [6.4051, -2.0995, 12.5196], [4.2439, -4.0838, 15.2611], [6.4108, 2.1504, 12.4892], [4.2977, 0.2273, 15.4214], [6.3945, 6.3876, 12.5021], [4.2832, 4.2665, 15.3378], [10.6401, -2.1169, 12.5297], [8.5025, -4.2077, 15.3474], [10.6736, 2.0985, 12.5226], [8.5398, 0.0212, 15.3243], [2.082, -2.1967, 12.4012], [8.5036, 4.2024, 15.3548], [6.4216, -6.3629, 12.4776], [13.0564, 0.0405, 15.2277]]}}}}, "for reference, copper's vacancy on (111), calculated alike": {"migration barrier, eV": {"r²SCAN": 0.74, "PBEsol": 0.75, "RPBE": 0.63}, "activation energy, with its formation, eV": {"r²SCAN": 1.61, "PBEsol": 1.68, "RPBE": 1.35}}, "doubts": ["Some of these results are doubtful; see the notes after them."], "notes_on_the_results": {"doubts": ["On the potential it also had a lower form that was too wide, deep or tangled to be followed.", "In r²SCAN the Al adatom on (100) forms for under 0.15 eV, so in equilibrium this face wouldn't stay as it was cut.", "In r²SCAN the Au adatom on (100) forms for under 0.15 eV, so in equilibrium this face wouldn't stay as it was cut."]}, "run_times": ["r²SCAN relaxation of the crystal, and its stresses in each functional, in the DFT code (3 atoms): 24 s on 16 vCPUs (AMD EPYC).", "r²SCAN relaxation of the clean face in the DFT code (10 atoms): 16 s on 16 vCPUs (Intel Xeon).", "r²SCAN relaxation, 7 runs (79 to 80 atoms): 18 to 150 s each on 16 vCPUs (AMD EPYC 9755, Intel Xeon).", "r²SCAN single point, with a search for lower electronic states, in the DFT code, 4 runs (79 to 80 atoms): 20 to 23 s each on one H100.", "PBEsol single point, with a search for lower electronic states, in the DFT code, 10 runs (79 to 80 atoms): 125 to 322 s each on 16 vCPUs (AMD EPYC, Intel Xeon).", "RPBE single point, with a search for lower electronic states, in the DFT code, 8 runs (79 to 80 atoms): 158 to 515 s each on 16 vCPUs (AMD EPYC, Intel Xeon).", "r²SCAN vibrations in the DFT code (80 atoms): 327 s on 16 vCPUs (Intel Xeon).", "search for forms and paths on a learned potential, 2 runs (79 atoms): 320 to 550 s each on 16 vCPUs (AMD EPYC, Intel Xeon).", "r²SCAN single points on proposed structures in the DFT code, 4 runs (79 atoms): 208 to 279 s each on 16 vCPUs (Intel Xeon).", "r²SCAN relaxation, 4 runs (79 atoms): 9 to 14 s each on one H100.", "r²SCAN climbing-image elastic band in the DFT code, 9 runs (79 atoms): 22 to 35 s each on one H100.", "r²SCAN single point, with a search for lower electronic states, in the DFT code, 7 runs (79 atoms): 299 to 737 s each on 16 vCPUs (AMD EPYC, Intel Xeon).", "RPBE single point, with a search for lower electronic states, in the DFT code, 3 runs (79 atoms): 14 to 17 s each on one H100.", "r²SCAN vibrations, for some of the atoms, in the DFT code, 2 runs (79 atoms): 47 to 62 s each on one H100.", "PBEsol single point, with a search for lower electronic states, in the DFT code (79 atoms): 15 s on one H100.", "r²SCAN vibrations, for some of the atoms, in the DFT code, 9 runs (79 atoms): 2,083 to 12,680 s each on 16 vCPUs (AMD EPYC, Intel Xeon).", "r²SCAN single points on proposed structures in the DFT code, 2 runs (79 atoms): 9 to 22 s each on one H100."]}